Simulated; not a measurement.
{"formula": "VPdCu", "space_group": "P4/nmm", "property": "relaxed structure and formation energy", "method": {"name": "r²SCAN", "program": "dft", "known_error": "On magnetic metals in our tests, it missed measured formation enthalpies by 0.08 eV per atom and volumes by 2% on average. Its competing phases and elements may have used any of our builds. Put on one zero, their energies agreed within 0.13 meV per atom in nine of ten, but about one magnetic run in fifty ended in another state."}, "notes": ["A learned potential took the relaxation's first steps, and DFT finished it. No distortion of lower symmetry was looked for, except any that an order of spins or orbitals brings, so the crystal may be unstable against one.", "The hull is built from a list of measured and predicted phases of these elements, in the same method. Most of those were relaxed by a learned potential and then loosely by DFT, which in a few left the potential's cell as it was.", "In our tests the cohesive energies of 22 transition metals missed by 0.4 eV per atom on average, and a compound carries its elements' errors in proportion.", "The states at the Fermi level are averaged over about 0.1 eV.", "The formation energy is relative to bcc V, fcc Pd (ferromagnetic in r²SCAN, unlike the real metal; the moments lower that metal by about 10 meV per Pd atom) and fcc Cu.", "Our list of phases has no other structure of this formula, so none was compared.", "r²SCAN can give a metal moments that are too large, or that the real one lacks, and can choose the wrong order."], "caution": "Some of these results are doubtful; see the notes after them.", "values": {"formation_energy_eV_per_atom": -0.13, "energy_above_hull_meV_per_atom": 43, "cohesive_energy_eV_per_atom": 4.35, "band_gap_eV": 0.0, "states_at_fermi_level_per_eV_per_atom": 0.57, "unenhanced_sommerfeld_coefficient_mJ_per_K2_per_mol_of_atoms": 1.34, "density_g_per_cm3": 9.2, "volume_Å3_per_atom": 13.29, "magnetic_order": "ferromagnetic", "kind_of_order_is_decided_in_this_method": false, "net_moment_μB_per_formula_unit": 0.56, "dimensions_of_bonding": 3, "is_polar": false, "nearest_neighbours_Å": {"Cu–Cu": 2.45, "V–V": 2.57, "V–Pd": 2.61}, "neighbours": {"V": "8 V (4 at 2.57 and 4 at 3.01 Å), 5 Pd (4 at 2.61 and 1 at 2.96 Å) and 1 Cu at 3.08 Å", "Pd": "5 V (4 at 2.61 and 1 at 2.96 Å), 5 Cu (4 at 2.64 and 1 at 2.78 Å) and 4 Pd at 3.01 Å", "Cu": "4 Cu at 2.45 Å, 5 Pd (4 at 2.64 and 1 at 2.78 Å) and 1 V at 3.08 Å [4 more Cu at 3.01 Å]"}, "lowest_mixture_of_other_formulas": [{"formula": "V3Pd2", "space_group": "I4/mmm", "share_of_atoms": 0.417, "formation_energy_eV_per_atom": -0.228, "structure_is_from": "OQMD"}, {"formula": "Cu", "share_of_atoms": 0.333}, {"formula": "VPd2", "space_group": "Immm", "share_of_atoms": 0.25, "formation_energy_eV_per_atom": -0.314, "structure_is_from": "the Materials Project"}], "energy_above_that_mixture_meV_per_atom": 43}, "structure": {"origin_choice": 2, "cell": {"a": 3.008, "c": 8.812}, "sites": [["V", "2c", 0.25, 0.25, 0.0821], ["Pd", "2c", 0.25, 0.25, 0.7462], ["Cu", "2c", 0.25, 0.25, 0.4312]], "relaxed_in": "r²SCAN", "before_relaxation": {"source": "a calculated one from the Alexandria database", "space_group": "P4/nmm", "origin_choice": 2, "cell": {"a": 3.052, "c": 8.819}, "sites": [["V", "2c", 0.25, 0.25, 0.0818], ["Pd", "2c", 0.25, 0.25, 0.7491], ["Cu", "2c", 0.25, 0.25, 0.4298]]}}, "notes_on_the_results": {"notes": ["The magnetic order is undecided, since the lowest states are too close to rank with confidence."]}, "run_times": {"relaxation_and_ground_state": ["The learned potential PET-OMat, first guess at the structure, which DFT may not use (6 atoms): 9 s on 4 vCPUs (Intel Xeon).", "r²SCAN single point, 10 runs: from 7 s (6 atoms, 588 k-points, light settings) to 32 s (12 atoms, 324 k-points, spin-polarised, light settings) on 4 vCPUs (AMD EPYC), summing to 2.7 min.", "r²SCAN single point, 5 runs (spin-polarised): from 15 s (12 atoms, 294 k-points, light settings) to 40 s (24 atoms, 192 k-points, light settings) on 16 vCPUs (AMD EPYC), summing to 1.9 min.", "r²SCAN relaxation (6 atoms, 432 k-points, spin-polarised, 6 steps): 23 s on 4 vCPUs (AMD EPYC).", "r²SCAN single point with band energies (6 atoms, 1,024 k-points, bands at 247 k-points, spin-polarised): 12 s on 16 vCPUs (AMD EPYC).", "Together these used 47 vCPU-minutes."]}}